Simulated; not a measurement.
{"formula": "Li2B6O9F2", "space_group": "Cc", "property": "orbital make-up of the electronic states", "method": {"name": "r²SCAN, with Löwdin's projections of the states", "program": "our DFT code", "known_error": "In our tests on 61 crystals, our DFT code and VASP agreed within 0.05 eV on a centre and 1 point on a share nine times in ten, but another choice of orbitals often changes a share by 10 to 60% of itself, and typically moves a centre by 0.1 eV, or by 0.3 for an early metal's d and 0.7 for a metal's p."}, "notes": ["Our DFT code projects the states on free atoms' orbitals, made orthogonal by Löwdin's method, and our own script averages over energy, so counts and shares are approximate.", "A shell's centre is the mean energy of the middle 80% of its filled states, over all its element's atoms, and its marks are the means around their 10% and 90% points. Its count includes its share of the bonds, so a formally empty shell has one too.", "What a shell has below the lowest energy that is counted, as in the 2s bands of N, O and F, is left out, so its count can be short.", "Energies are from the valence-band top, and states are counted down to −12 eV. A shell may have gaps between its marks, so its centre is a mean and needn't be a level. Weight in a distant band can pull a mark far out, and the centre too.", "The shares of the highest filled and the lowest empty state are means over any states that are degenerate with them. Those within 0.3 eV can differ, since a flatter band nearby can outweigh that state.", "The remaining notes are on the crystal's structure and ground state.", "The gap in r²SCAN is typically 20 to 30% too narrow, by our tests."], "caution": "Some of these results are doubtful; see the notes after them.", "values": {"filled_shells": {"B 2p": {"electrons_per_atom": 1.1, "centre_eV": -4.79, "lower_mark_eV": -7.3, "upper_mark_eV": -2.0}, "O 2p": {"electrons_per_atom": 4.9, "centre_eV": -2.85, "lower_mark_eV": -7.2, "upper_mark_eV": -0.5}, "F 2p": {"electrons_per_atom": 5.6, "centre_eV": -3.06, "lower_mark_eV": -5.7, "upper_mark_eV": -1.2}}, "shares_within_0.3_eV_of_the_valence_band_top_percent": {"O 2p": 94, "F 2p": 4, "B 2p": 1, "the rest": 1}, "shares_within_0.3_eV_of_the_conduction_band_bottom_percent": {"B 2p": 4, "O 2p": 2, "the rest": 94}, "shares_of_the_highest_filled_state_percent": {"O 2p": 96, "F 2p": 2, "B 2p": 1, "the rest": 1}, "shares_of_the_lowest_empty_state_percent": {"B 2p": 2, "O 2p": 1, "the rest": 97}}, "structure": {"cell": {"a": 4.817, "b": 16.19, "c": 10.027, "beta": 91.91}, "sites": [["Li", "4a", 0, 0.036, 0], ["Li", "4a", 0.0807, 0.2545, 0.17], ["B", "4a", -0.007, 0.0951, 0.707], ["B", "4a", 0.039, 0.3683, 0.6027], ["B", "4a", 0.2295, 0.2573, 0.4608], ["B", "4a", 0.245, 0.4663, 0.765], ["B", "4a", 0.3429, 0.1634, 0.8754], ["B", "4a", 0.4835, 0.148, 0.3419], ["O", "4a", 0.0235, 0.269, 0.3651], ["O", "4a", 0.1549, 0.4178, 0.868], ["O", "4a", 0.1813, 0.153, 0.7664], ["O", "4a", 0.192, 0.4442, 0.6355], ["O", "4a", 0.2514, 0.3057, 0.5701], ["O", "4a", 0.342, 0.1174, 0.9892], ["O", "4a", 0.3822, 0.1636, 0.2157], ["O", "4a", 0.3951, 0.4656, 0.3027], ["O", "4a", 0.4248, 0.1974, 0.4483], ["F", "4a", 0.1241, 0.054, 0.6004], ["F", "4a", 0.2654, 0.3597, 0.1516]], "relaxed_in": "r²SCAN", "starting_structure": "a calculated one from the Materials Project"}, "ground_state": {"method": "r²SCAN", "program": "our DFT code", "energy_above_hull_meV_per_atom": 0, "magnetic_order": "none"}, "notes_on_the_results": {"notes": ["The rest of the states lies in shells that aren't named, such as most elements' outer s, or in no orbital, as between the atoms. At the conduction-band bottom it is so large that the named shells are a poor description. Most metals' empty p shells aren't projected on, so their neighbours' counts and shares take in part of that weight."]}, "run_times": {"this_property": ["Our DFT code, r²SCAN single point with density of states (38 atoms, 108 k-points, 864-point k-mesh for the density of states): 3.0 min on 16 vCPUs (AMD EPYC)."]}}